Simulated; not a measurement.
{"formula": "La3Ga4Al7", "space_group": "C2/m", "property": "vacancy", "of": {"defect": "La vacancy", "site": ["La", "4i", 0.3175, 0, 0.3141], "charge": 0}, "method": {"name": "r²SCAN supercell, relaxed in a fixed cell", "program": "dft", "known_error": "In 25 pure metals the vacancy's energy was 0.3 eV from the measured one on average and up to 1.1 eV off; no alloy or metallic compound was checked, and of magnetic compounds only two oxides, whose O vacancies were 0.3 and 0.9 eV too high."}, "notes": ["It is in a supercell of 56 atoms that repeats every 10.5 Å.", "Its cell was run without spin, so no moment was looked for.", "In the compound the chemical potential of La is at most its element's, and wherever it is lower, the vacancy costs less by as much.", "An element's sites are numbered in the order in which the structure lists them."], "structure": {"cell": {"a": 16.401, "b": 4.367, "c": 10.017, "beta": 126.72}, "sites": [["La", "2a", 0, 0, 0], ["La", "4i", 0.3175, 0, 0.3141], ["Ga", "4i", 0.1341, 0, 0.8595], ["Ga", "4i", 0.3355, 0, 0.7118], ["Al", "2c", 0, 0, 0.5], ["Al", "4i", 0.146, 0, 0.4164], ["Al", "4i", 0.3326, 0, 0.9727], ["Al", "4i", 0.4949, 0, 0.7124]], "relaxed_in": "r²SCAN", "starting_structure": "a calculated one from the Alexandria database"}, "values": {"formation_energy_with_its_atom_put_in_its_element_eV": 3.06, "the_same_with_no_atom_moved_eV": 3.34, "element_as": "double hcp La (space group P6_3/mmc)", "change_of_net_moment_muB": null}, "ground_state": {"method": "r²SCAN", "program": "dft", "energy_above_hull_meV_per_atom": 33, "magnetic_order": "none"}, "notes_on_the_results": {"notes": ["Of the sites that DFT relaxed, the cheapest is La2.", "Relaxing moves the nearest atoms: 5 Ga by between 0.08 Å inwards and 0.12 Å outwards; 10 Al by 0.04 to 0.16 Å inwards.", "A learned potential (PET-OMat) gave DFT its first guesses, and found no other low minimum by pushing the atoms around this vacancy. Also relaxed: La1, 0.77 eV higher (its largest move is Al's 0.09 Å). That comparison is only on the relaxation's coarser k-points."]}, "run_times": {"this_property": ["The learned potential PET-OMat, relaxations of a supercell with a vacancy (55 atoms, 2 defect positions): 37 s on 16 vCPUs (Intel Xeon).", "r²SCAN relaxation in a fixed cell, 3 runs (18 k-points): from 33 s (56 atoms, 4 steps) to 1.9 min (55 atoms, 5 steps) on 16 vCPUs, summing to 3.2 min.", "r²SCAN single point, 4 runs: from 20 s (55 atoms, 18 k-points) to 2.2 min (55 atoms, 144 k-points) on 16 vCPUs, summing to 3.8 min.", "r²SCAN single point (14 atoms, 72 k-points): 25 s on 4 vCPUs (Intel Xeon).", "Together these used 2.1 vCPU-hours.", "Its runs, timed or not, include those on the perfect crystal, but not any shared ones behind its element's energy."]}}